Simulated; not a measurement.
{"formula": "C19H16BrP", "space_group": "P2_1", "property": "band gap", "method": {"name": "HSE06, without phonons or spin–orbit coupling, but for the values that name the coupling", "program": "dft", "known_error": ""}, "notes": ["Coordinates of k are in the reciprocal axes of the conventional cell."], "values": {"band_gap_eV": 3.37, "gap_type": "direct", "valence_top_at": "zone-boundary point k = (0.5, 0, −0.5)", "conduction_bottom_at": "zone-boundary point k = (0.5, 0, −0.5)", "least_direct_gap_eV": 3.37, "band_gap_with_spin_orbit_eV": 3.37}, "structure": {"cell": {"a": 10.057, "b": 6.897, "c": 10.754, "beta": 101.16}, "sites": [["C", "2a", 0.0056, 0, 0.323], ["C", "2a", 0.0268, 0.6931, 0.6606], ["C", "2a", 0.0715, 0.3211, 0.4], ["C", "2a", 0.1259, 0.2945, 0.0721], ["C", "2a", 0.1373, 0.9354, 0.3672], ["C", "2a", 0.1726, 0.4955, 0.1297], ["C", "2a", 0.1891, 0.1304, 0.8709], ["C", "2a", 0.1909, 0.2766, 0.9576], ["C", "2a", 0.2045, 0.2577, 0.4443], ["C", "2a", 0.2362, 0.0631, 0.4268], ["C", "2a", 0.2584, 0.5784, 0.0427], ["C", "2a", 0.2654, 0.1534, 0.7751], ["C", "2a", 0.2658, 0.4456, 0.9448], ["C", "2a", 0.3271, 0.7506, 0.0468], ["C", "2a", 0.341, 0.4752, 0.8469], ["C", "2a", 0.3418, 0.3167, 0.7609], ["C", "2a", 0.4006, 0.7891, 0.9507], ["C", "2a", 0.4068, 0.659, 0.8547], ["C", "2a", 0.422, 0.3139, 0.6575], ["H", "2a", 0.0153, 0.2846, 0.0459], ["H", "2a", 0.0444, 0.471, 0.4136], ["H", "2a", 0.0713, 0.3999, 0.7225], ["H", "2a", 0.0872, 0.5903, 0.1367], ["H", "2a", 0.1297, 0.7436, 0.6946], ["H", "2a", 0.1343, -0.0038, 0.8763], ["H", "2a", 0.1578, 0.1775, 0.14], ["H", "2a", 0.1633, 0.7847, 0.3552], ["H", "2a", 0.2321, 0.4809, 0.2257], ["H", "2a", 0.2677, 0.035, 0.7091], ["H", "2a", 0.2565, 0.5679, 0.5525], ["H", "2a", 0.3246, 0.8586, 0.1198], ["H", "2a", 0.3388, 0.0104, 0.4599], ["H", "2a", 0.4415, 0.1641, 0.6333], ["H", "2a", 0.4517, 0.927, 0.9503], ["H", "2a", 0.4793, 0.8823, 0.3142], ["P", "2a", 0.3388, 0.4299, 0.5055], ["Br", "2a", 0.4951, 0.2555, 0.2689]], "relaxed_in": "r²SCAN+rVV10", "starting_structure": "a measured one from the Crystallography Open Database"}, "ground_state": {"method": "r²SCAN+rVV10", "program": "dft", "energy_above_hull_meV_per_atom": 184, "band_gap_eV": 2.72, "magnetic_order": "none"}, "notes_on_the_results": {"notes": ["Spin–orbit coupling doesn't change the gap in r²SCAN on this structure, and so is taken not to change HSE06's."]}, "run_times": {"this_property": ["HSE06 single point with band energies (74 atoms, 18 k-points, bands at 6 k-points): 62 s on 32 vCPUs (Intel Xeon).", "r²SCAN single point, 2 runs (74 atoms): 19 s (18 k-points) and 24 s (54 k-points) on 16 vCPUs.", "r²SCAN single point with band energies, 2 runs (74 atoms, 18 k-points): 31 s (bands at 5 k-points) and 44 s (bands at 52 k-points) on 16 vCPUs.", "r²SCAN+SOC single point with band energies (74 atoms, 18 k-points, with a search for the band edges over many further k-points): 2.5 min on 16 vCPUs (AMD EPYC).", "Together these used 1.8 vCPU-hours.", "Of these, the runs added for a study of the band edges with spin–orbit coupling (methods run: r²SCAN, r²SCAN+SOC) used 72 vCPU-minutes.", "A calculation may also rest on runs that weren't added for it."]}}